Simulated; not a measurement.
{"formula": "SrMg2CrN4", "space_group": "Pmn2_1", "property": "dielectric response", "method": {"name": "r²SCAN perturbation theory, at 0 K", "program": "dft", "known_error": "In our tests against measurements, in r²SCAN, electronic permittivities over 5, in transition metals' compounds, were typically 16% too high (12 crystals), and static ones under 20 in those compounds were 13% off (10, mostly measured at room temperature)."}, "notes": ["The indices and the reflectance, at normal incidence, hold well below the gap and above the vibrations, and the polarisability is by Clausius and Mossotti's relation. A single permittivity is a mean over directions, and the single index and the reflectance follow from the mean electronic permittivity. The principal indices are listed lowest first, and the birefringence is their spread.", "Tensors have x along a and y in the plane of a and b, and a Born tensor is that of the atom at its site's listed position, with a row for each direction of the field. An element's sites are numbered in the structure's order.", "The listed frequencies are harmonic, at Γ and transverse, with each degenerate set given once. Stability away from Γ wasn't calculated.", "The static permittivity is for a cell that keeps its shape, so it leaves out any part from a piezoelectric strain.", "The remaining notes are on the crystal's structure and ground state.", "The gap in r²SCAN is typically 20 to 30% too narrow, by our tests."], "caution": "Some of these results are doubtful; see the notes after them.", "structure": {"cell": {"a": 7.235, "b": 5.597, "c": 5.391}, "sites": [["Sr", "2a", 0, 0.1592, 0], ["Mg", "4b", 0.2433, 0.333, 0.4862], ["Cr", "2a", 0, 0.8011, 0.4772], ["N", "2a", 0, 0.1175, 0.512], ["N", "2a", 0, 0.739, 0.1604], ["N", "4b", 0.1924, 0.6755, 0.6116]], "relaxed_in": "r²SCAN", "starting_structure": "a calculated one from the Alexandria database"}, "values": {"static_permittivity": 12.0, "electronic_permittivity": 5.53, "ionic_permittivity": 6.45, "refractive_index": 2.35, "principal_refractive_indices": [2.323, 2.36, 2.368], "birefringence": 0.045, "reflectance_below_the_gap": 0.162, "electronic_polarisability_Å3_per_formula_unit": 15.7, "static_permittivity_tensor": [[11.6, 0, 0], [0, 11.7, 0], [0, 0, 12.7]], "electronic_permittivity_tensor": [[5.61, 0, 0], [0, 5.4, 0], [0, 0, 5.57]], "born_charges_e": [{"site": "Sr", "mean": 2.49, "tensor": [[2.86, 0, 0], [0, 2.17, -0.18], [0, -0.3, 2.46]]}, {"site": "Mg", "mean": 2.22, "tensor": [[2.07, -0.4, -0.43], [0.3, 2.39, 0.17], [0.51, -0.19, 2.19]]}, {"site": "Cr", "mean": 3.02, "tensor": [[3.14, 0, 0], [0, 2.65, -0.29], [0, -0.42, 3.28]]}, {"site": "N1", "mean": -2.4, "tensor": [[-1.42, 0, 0], [0, -4.06, -0.39], [0, -0.22, -1.71]]}, {"site": "N2", "mean": -2.45, "tensor": [[-1.28, 0, 0], [0, -1.57, -0.42], [0, -0.39, -4.5]]}, {"site": "N3", "mean": -2.55, "tensor": [[-3.73, 1.2, -1.16], [0.79, -1.98, 0.43], [-1.28, 0.62, -1.95]]}], "infrared_active_frequencies_cm-1": [100, 124, 166, 171, 175, 215, 217, 255, 269, 271, 304, 316, 322, 326, 345, 374, 377, 390, 398, 435, 438, 452, 492, 508, 509, 542, 545, 545, 683, 717, 728, 769, 772, 886, 897], "permittivity_that_each_adds": [0.06, 0.0, 0.43, 0.19, 0.53, 0.05, 0.1, 0.03, 0.35, 0.01, 0.94, 0.01, 0.94, 0.06, 0.08, 0.45, 0.01, 0.0, 0.15, 0.01, 0.01, 0.01, 0.02, 0.11, 0.0, 0.05, 0.03, 0.16, 0.01, 0.64, 0.36, 0.61, 0.01, 0.01, 0.03], "other_optical_frequencies_cm-1": [91, 154, 240, 270, 306, 355, 437, 512, 550, 831], "highest_polar_longitudinal_frequency_cm-1": 912}, "ground_state": {"method": "r²SCAN", "program": "dft", "energy_above_hull_meV_per_atom": 43, "magnetic_order": "none"}, "notes_on_the_results": {"notes": ["The k-mesh may be coarse for the vibrations. It wasn't refined further, since a small error in their forces would change the static permittivity by under 4%.", "Of the 6.45 that the ions add to the mean permittivity, 0.94 comes from the vibration at 322 cm⁻¹ (kinetic energy 67% Mg, 21% N and 12% Cr), 0.94 from that at 304 cm⁻¹ (36% N, 33% Mg and 26% Cr) and 0.64 from that at 717 cm⁻¹ (69% N and 31% Cr). The lowest vibration that adds 0.1 or more is at 166 cm⁻¹ (54% Sr, 19% Cr and 18% N), and adds 0.43. The polar vibrations' mean frequency, weighted by what each adds and taken over inverse squares, is 288 cm⁻¹. That leaves out those under 166 cm⁻¹, which together add only 0.06.", "The lowest optical vibration's kinetic energy is 73% Sr and 19% N, and the highest one's 94% N."]}, "run_times": {"this_property": ["r²SCAN DFPT Γ-point phonons, permittivity and Born charges with their ground state (16 atoms, 72 k-points, further k-points of its own for the field's response): 31 s on 16 vCPUs (AMD EPYC)."]}}